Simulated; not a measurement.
{"formula": "NaNpSn2Cl8", "space_group": "P-1", "property": "relaxed structure and formation energy", "method": {"name": "r²SCAN+U (U = 1 eV on Np)", "program": "dft", "known_error": "On 18 oxides and halides of Np and Pu in our tests, each left out of the fit of its elements' energies, it missed measured formation enthalpies by 0.04 eV per atom on average, but, partly against estimated enthalpies, it put some halides 0.05 to 0.27 too low."}, "notes": ["A learned potential took the relaxation's first steps, and DFT finished it. No distortion of lower symmetry was looked for, except any that an order of spins or orbitals brings, so the crystal may be unstable against one.", "The values with spin–orbit coupling rest on a further run, with no atom moved and the spins started along c. All the others leave it out.", "The hull is built from a list of measured and predicted phases of these elements, in the same method. Most of those were relaxed by a learned potential and then loosely by DFT, which in a few left the potential's cell as it was.", "The energies of the metals with a U, and of O₂, F₂ and Cl₂, each have a shift that is fitted to measured formation enthalpies.", "In our tests on halides, partly against estimated enthalpies, the method favoured trivalent Np too much, by up to 0.25 eV per atom, which bears on the energy above the hull.", "A label such as Cl1 counts that element's sites, in the structure's order.", "The formation energy is relative to bcc Na, Np's fitted energy, grey Sn and Cl₂'s fitted energy.", "Our list of phases has no other structure of this formula, so none was compared.", "The moments on neptunium are the spins alone, without the orbital moment, which opposes the spin and is usually as large or larger. The real moments on neptunium, and their order, may be quite different, or they may vanish.", "Neptunium has no stable isotope, so this crystal is radioactive.", "The formation energy isn't corrected for spin–orbit coupling.", "In our tests on NpO₂ and PuO₂, the gap in r²SCAN+U was 0.9 to 1.4 eV too narrow (against the measured gaps in McCleskey et al., J. Appl. Phys. 113, 013515, 2013).", "With spin–orbit coupling a gap in r²SCAN+U is usually too narrow, so it needn't be nearer the real one than the gap without.", "r²SCAN+U can choose the wrong magnetic order, or give one to a crystal that really has none."], "caution": "Some of these results are doubtful; see the notes after them.", "structure": {"cell": {"a": 6.235, "b": 6.635, "c": 8.781, "alpha": 89.59, "beta": 90.59, "gamma": 89.64}, "sites": [["Na", "1a", 0, 0, 0], ["Np", "1b", 0, 0, 0.5], ["Sn", "2i", 0.4863, 0.5011, 0.2386], ["Cl", "2i", 0.2067, 0.8174, 0.7459], ["Cl", "2i", 0.2562, 0.8764, 0.2616], ["Cl", "2i", 0.2497, 0.3367, 0.5449], ["Cl", "2i", 0.2753, 0.3352, 0.9618]], "relaxed_in": "r²SCAN+U (U = 1 eV on Np)", "before_relaxation": {"source": "a calculated one from the Alexandria database", "space_group": "P-1", "cell": {"a": 6.504, "b": 6.741, "c": 8.641, "alpha": 89.99, "beta": 89.94, "gamma": 88.96}, "sites": [["Na", "1a", 0, 0, 0], ["Np", "1b", 0, 0, 0.5], ["Sn", "2i", 0.4985, 0.5024, 0.2402], ["Cl", "2i", 0.2035, 0.8198, 0.7428], ["Cl", "2i", 0.2316, 0.8486, 0.2588], ["Cl", "2i", 0.2572, 0.3154, 0.5282], ["Cl", "2i", 0.285, 0.3317, 0.9803]]}}, "values": {"formation_energy_eV_per_atom": -1.684, "energy_above_hull_meV_per_atom": 55, "band_gap_eV": 2.72, "gap_is_direct": true, "least_direct_gap_eV": 2.72, "density_g_per_cm3": 3.57, "volume_Å3_per_atom": 30.27, "magnetic_order": "ferromagnetic", "kind_of_order_is_decided_in_this_method": false, "net_moment_μB_per_formula_unit": 4.0, "band_gap_with_spin_orbit_eV": 2.43, "dimensions_of_bonding": 3, "is_polar": false, "nearest_neighbours_Å": {"Sn–Cl": 2.56, "Np–Cl": 2.76, "Na–Cl": 2.84}, "neighbours": {"Na": "6 Cl (2 at 2.84, 2 at 2.86 and 2 at 2.90 Å) [NaCl₆ octahedron, angles 75 to 105°]", "Np": "6 Cl (2 at 2.76 and 4 at 2.77 Å) [NpCl₆ octahedron, angles 79 to 101°]", "Sn": "6 Cl at 2.56 to 3.27 Å [SnCl₆ octahedron, uneven bonds, angles 80 to 110°]", "Cl1 and Cl2": "1 Np at 2.77 Å, 1 Sn at 2.84 to 2.88 Å and 1 Na at 2.86 to 2.90 Å", "Cl3": "2 Sn at 2.73 and 3.27 Å and 1 Np at 2.76 Å", "Cl4": "2 Sn at 2.56 and 2.97 Å and 1 Na at 2.84 Å"}, "lowest_mixture_of_other_formulas": [{"formula": "NaSn2Cl5", "space_group": "Pnnm", "share_of_atoms": 0.667, "formation_energy_eV_per_atom": -1.378, "structure_is_from": "the Materials Project"}, {"formula": "NpCl3", "space_group": "P6_3/m", "share_of_atoms": 0.333, "formation_energy_eV_per_atom": -2.461, "structure_is_from": "the Materials Project"}], "energy_above_that_mixture_meV_per_atom": 55}, "notes_on_the_results": {"notes": ["Through its 6 Cl, Na shares edges with 2 Np, and corners with 8 Sn. Through its 6 Cl, Np shares edges with 2 Na, and corners with 8 Sn. Through its 6 Cl, Sn shares edges with 2 Sn, and corners with 4 Na and 4 Np.", "The magnetic order is undecided, since the lowest states are too close to rank with confidence.", "The gap depends on the order: in r²SCAN+U and on the same k-points, another state, with opposed spins and no net moment, has a gap that is 0.08 eV wider.", "Occupations of the f shells' natural orbitals, out of 1 for each spin, with U = 1 eV on Np: Np, majority 1.00 × 3, 0.99, 0.04 × 2, 0.01 and minority 0.04 × 2, 0.03, 0.01 × 3, 0.00. These 5f orbitals are found without spin–orbit coupling, which would mix them, so the real states are combinations of them.", "The electrons with a U may settle in several states, and this is the lowest that a search found in this cell.", "The band gap is direct, at Γ. Both edges of the gap belong to the majority spin. The valence bands are as high at the zone-boundary point k = (0, 0, 0.5), to within 0.01 eV. Here k is in the reciprocal axes of the conventional cell."]}, "run_times": {"relaxation_and_ground_state": ["The learned potential PET-OMat, first guess at the structure, which DFT may not use (12 atoms): 8 s on 4 vCPUs (Intel Xeon).", "r²SCAN+U single point, 11 runs (spin-polarised): from 14 s (12 atoms, 36 k-points, light settings) to 5.8 min (24 atoms, 48 k-points) on 16 vCPUs, summing to 14 min.", "r²SCAN+U single point, 5 runs (12 atoms, spin-polarised, light settings): from 36 s (18 k-points) to 54 s (32 k-points) on 4 vCPUs (Intel Xeon), summing to 3.8 min.", "r²SCAN+U search for the lowest filling of the orbitals, 2 runs (12 atoms, 8 k-points, spin-polarised, light settings): 45 s to 3.2 min each on 4 vCPUs (Intel Xeon).", "r²SCAN+U relaxation, 3 runs (spin-polarised): from 4.0 min (12 atoms, 96 k-points, 2 steps) to 7.2 min (12 atoms, 36 k-points, 15 steps) on 16 vCPUs (Intel Xeon), summing to 18 min.", "r²SCAN+U relaxation (24 atoms, 48 k-points, spin-polarised, 2 steps): 6.6 min on 32 vCPUs (Intel Xeon).", "r²SCAN+U single point with band energies, 3 runs (12 atoms, spin-polarised): from 27 s (24 k-points, bands at 19 k-points) to 74 s (96 k-points, bands at 126 k-points) on 16 vCPUs (Intel Xeon), summing to 2.8 min.", "r²SCAN+U+SOC single point with band energies, 2 runs (12 atoms, 24 k-points): 3.1 min (bands at 19 k-points) and 16 min (with a search for the band edges over many further k-points) on 16 vCPUs (Intel Xeon).", "Together these used 19 vCPU-hours."]}}